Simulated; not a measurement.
{"formula": "Mg3NiRh2", "space_group": "Cmmm", "property": "magnetic moments under pressure", "method": {"name": "r²SCAN, from cells of slightly less and more volume with the shape and atoms relaxed, at 0 K", "program": "dft", "known_error": "In our tests of r²SCAN on three strongly magnetic metals, the net moment's fall with pressure was within 12% of the measured one in two of them, but three times too small in YFe₂, and in 29 crystals whose d ln m/d ln V was 1 or more, another meta-GGA found no magnetic order in half, and typically differed by a factor of two in the rest."}, "caution": "The crystal's structure or ground state is in some doubt; see the notes after the results.", "structure": {"cell": {"a": 4.302, "b": 12.926, "c": 3.115}, "sites": [["Mg", "2a", 0, 0, 0], ["Mg", "4i", 0, 0.3328, 0], ["Ni", "2c", 0.5, 0, 0.5], ["Rh", "4j", 0, 0.1629, 0.5]], "relaxed_in": "r²SCAN", "starting_structure": "a calculated one from the Alexandria database"}, "values": {"log_moment_slope_with_log_volume": 6.08, "hydrostatic_bulk_modulus_GPa": 115}, "ground_state": {"method": "r²SCAN", "program": "dft", "energy_above_hull_meV_per_atom": 15, "magnetic_order": "antiferromagnetic", "kind_of_order_is_decided_in_this_method": false}, "notes_on_the_results": {"notes": ["With 2% less and more volume (steps of 0.02 in ln V), and the shape and atoms relaxed, in the same magnetic order, the pressure changes by +2.41 and −2.19 GPa, which is a bulk modulus of 115 GPa. Each 1% of volume changes a by 0.32%, b by 0.33% and c by 0.35%.", "The integral of the spin density's size, which is 0.10 μB per atom, changes by −12.21% when squeezed and by +12.13% when stretched, so d ln m/d ln V is 6.08.", "The remaining notes are on the crystal's structure and ground state.", "The magnetic order is undecided, since the lowest states are too close to rank with confidence. DFT often gives a metal weak moments that the real one lacks, so this one's may not be real."]}, "run_times": {"this_property": ["r²SCAN relaxation in a fixed cell, 6 runs (12 atoms, 504 k-points, spin-polarised): from 20 s (1 step) to 29 s (4 steps) on 16 vCPUs (AMD EPYC), summing to 2.5 min."]}}